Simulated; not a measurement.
{"formula": "Ge3As2Te6", "space_group": "R-3m", "property": "Bader charges", "method": {"name": "r²SCAN+rVV10, with Bader's analysis of the density", "program": "our DFT code", "known_error": "In our tests on over 100 crystals, our DFT code's and VASP's mean charges of an element differed by 0.01 e in the median, and by about 0.3 e at most, in perchlorates, where our DFT code's match a calculation with all the electrons."}, "notes": ["Sites are numbered by element in the order of the structure's list, and are given only where an element's atoms differ by 0.05 e or more.", "A Bader charge is not an oxidation state: in a salt it's usually smaller, and in an alloy it also counts how the atoms share the space.", "Our own script averages the atoms' charges, and gives any maximum of the density on a bond between two like atoms of a non-metal or metalloid to those atoms.", "The values leave out spin–orbit coupling.", "The remaining notes are on the crystal's structure and ground state.", "The ground state's two gaps alone don't show whether spin–orbit coupling has inverted the bands.", "With spin–orbit coupling a gap in r²SCAN+rVV10 is usually too narrow, unless the bands are inverted, so it needn't be nearer the real one than the gap without."], "caution": "The crystal's structure or ground state is in some doubt; see the notes after the results.", "structure": {"cell": {"a": 4.131, "c": 60.533}, "sites": [["Ge", "3a", 0, 0, 0], ["Ge", "6c", 0, 0, 0.2755], ["As", "6c", 0, 0, 0.4498], ["Te", "6c", 0, 0, 0.0859], ["Te", "6c", 0, 0, 0.1916], ["Te", "6c", 0, 0, 0.362]], "relaxed_in": "r²SCAN+rVV10", "starting_structure": "a calculated one from the Materials Project"}, "values": {"mean_charges_e": {"Ge": 0.42, "As": 0.19, "Te": -0.27}, "charges_of_unlike_sites_e": {"Te1": -0.31, "Te2": -0.09, "Te3": -0.41}, "mean_basin_volumes_Å3": {"Ge": 19.7, "As": 21.1, "Te": 32.8}}, "ground_state": {"method": "r²SCAN+rVV10", "program": "our DFT code", "energy_above_hull_meV_per_atom": 33, "magnetic_order": "none"}, "notes_on_the_results": {"notes": ["The remaining notes are on the crystal's structure and ground state.", "In r²SCAN+rVV10, a gap as narrow as this crystal's is often half the real one, or less."]}, "run_times": {"this_property": ["Our DFT code, r²SCAN+rVV10 single point with Bader charges (11 atoms, 169 k-points): 17 s on 4 vCPUs (AMD EPYC)."]}}